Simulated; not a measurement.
{"what": "the Si 2p XPS line, atom by atom", "series": ["the Si 2p line in this stack, by the atom's bonds and depth, with typical atoms of the commonest and the most unlike bondings", "the core lines of Si₃N₄ on the polar faces of Al₀.₂₅Ga₀.₇₅N and of stacks of the same bonding, by the channel's share of Al", "the Si 2p line of Si in each bonding at an interface, from that of the amorphous Si₃N₄ there, by the stack"], "stack": "Si₃N₄ on the polar faces of GaN", "model": "The clean cell has 292 atoms and is 11.5 × 11.5 Å in the plane. It repeats 12 Å of GaN and 11 Å of amorphous Si₃N₄, with no vacuum. In the plane the GaN has r²SCAN's lattice constant (a = 3.184 Å). The film is one small network of about 3.0 g/cm³, which stands in for the glass. 10% of its atoms are H, which its band edges and permittivity leave out. Interface 1 has 13 Ga–N bonds to the film. Interface 2 has seven N–Si bonds to the film, with three threefold N atoms left unbonded to it. Both faces' bonding was chosen by counting electrons, to fill every bond and to offset the crystal's polarisation. In r²SCAN the highest filled level, which lies mostly on N in the film, is 0.4 eV over the channel's valence edge. The cell has one twofold N atom, five fourfold N atoms and one fivefold Si atom. The cell is one of 48 networks that were annealed by switching bonds under a model of springs, with 21 H atoms on chosen sorts of site. The learned potential PET-MAD relaxed the lowest, and r²SCAN chose among eight for a low energy, a clean gap, a small field in the channel and a usual density. The cell was aged until 47 anneals and pushes with PET-MAD proposed nothing that r²SCAN put 0.01 eV lower. r²SCAN then relaxed its atoms and its period. A real interface has many local structures, and this is only one.", "method": "XPS binding energies by ΔSCF in VASP 6.6.1, with plane waves to 420 eV and PAW potentials, in the screened hybrid HSE06, the meta-GGA r²SCAN and the GGA PBEsol, each self-consistent. A binding energy is the total energy with one core electron taken from one atom, less the ground state's, with the atoms held. The valence electrons relax about the hole. The hole is spherical and has no spin, and the other core electrons are frozen, so there are no multiplets, spin–orbit splittings, satellites or widths. The structures were relaxed beforehand in our DFT code's HSE06. The runs have the one k-point (¼, ¼, ¼). The electron leaves the cell, and the hole's periodic images are removed by this study's own solution of Komsa and Pasquarello's model, with the layers' calculated optical permittivities. That leaves a lone hole at its nearest interface, with the thick layer on each side going on for ever, and with any layer of under 8.5 Å between them as it is. No layer has free carriers. The PAW files are Ga_d, H, N and Si_GW. VASP's warning from BRMIX comes once, as a charged cell's run starts from neutral atoms' densities, and is harmless there. Where mixing didn't settle, a run went on by direct minimisation, and any error from FEXCP is that first try's.", "known_errors": "Against measurements, this study's HSE06 values (r²SCAN's at metals) were off on average by 0.32 eV (28.4%) in 55 shifts of atoms at interfaces or defects (with the right sign in 50 of the 51 of 0.3 eV or more), 0.33 eV (12.1%) in 16 shifts between layers (with the right sign in 16 of the 16 of 0.3 eV or more) and 0.42 eV (42% of a typical shift of 1 eV) in 38 lines counted from another element's or from a metal's Fermi level. Our marks are 25% with nine right signs in ten for each of the first two groups, and 0.5 eV for the third. By those, the first misses. Without GeO₂'s values, whose miss led us to change Ge's PAW file, the first group was 0.29 eV (26.6%) off, and the first misses. 49 more measured values have no calculated one. A measured peak's assignment to a bonding is itself often inferred, and some were measured on another shell, as Ga's and Ge's 3d. Of the shifts in the first two groups, Si's 36 were 0.20 eV (10.8%) off. As a test of the frozen core, HSE06's shifts between gas molecules were set against all-electron ΔSCF in PySCF: Si 2p was, on average over 5 shifts, 0.26 eV (12%) too large. In r²SCAN, a cell of twice the area moved six shifts in three clean stacks by up to 0.04 eV (4% of a shift of 1 eV), and a 4 × 4 mesh of k-points by up to 0.01. A shift between two layers includes this model's interface dipole. Its error can only be judged from the band offsets, which have the functional's own error too. In our DFT code's HSE06 its barrier for holes from amorphous Si₃N₄ into GaN, at its (0001) face, is 0.10 eV (23%) over the median of 4 laboratories' measurements, which span 1.6 eV. In our DFT code's HSE06 its barrier for holes from GaN into amorphous Si₃N₄, at its (000-1) face, is 0.51 eV (11% of the latter layer's calculated gap) under the median of 2 laboratories' measurements.", "conventions": "A shift is positive where the binding energy is higher, and counts from a layer's mean line in the clean stack: Si 2p from that of the amorphous Si₃N₄. A mean line is that of the layer's regular inner atoms, with their mean initial state and the mean screening of up to three of them. A shift's initial-state part is that of the core's Kohn–Sham level in the ground state, and its final-state part is the rest, which comes from how the hole is screened. Each binding energy is calculated as a difference from the same line in a gas, and put on an absolute scale by the measured Si 2p at 107.3 eV in SiH₄ (as given in Ozaki, arXiv:1607.05544, 2016). A shift uses no measured value. The valence edge of GaN is its bulk's, at the layer's middle in the clean stack, in each functional's own bands, and a crystal's includes spin–orbit coupling. Its distance from this cell's last filled level is our DFT code's, with r²SCAN's for PBEsol. A measurement from the Fermi level is higher by that level's height over the edge. An IAO charge is an atom's charge in our DFT code's intrinsic atomic orbitals, in HSE06, without the hole. Atoms keep their numbers in the clean stack. A depth counts from the plane that divides two layers, which an interface's own atoms can lie on either side of. Interface 1 is the Ga face, (0001), of GaN under Si₃N₄. Interface 2 is the N face, (000-1), of GaN under Si₃N₄.", "mean_lines": [{"line": "Si 2p", "layer": "amorphous Si₃N₄", "inner_atoms": 28, "of_which_a_hole_counts_in_the_mean": 3, "shift_eV": "the zero", "Si 2p binding energy from the valence edge of GaN, eV": {"HSE06": 100.07, "r²SCAN": 100.55, "PBEsol": 100.65}, "standard_deviation_of_their_initial_state_shifts_in_PBEsol_eV": 0.45, "slope_of_the_layer's_initial_state_shifts_along_z_in_PBEsol_eV_per_nm": 0.22, "part of the line that is screening by the other layers, in the continuum model, eV": -0.03}], "atoms_with_a_hole": [{"atom": "Si205", "place": "5.1 Å into the amorphous Si₃N₄ from interface 1", "bonds_angstrom": {"N285": 1.653, "N267": 1.784, "N265": 1.808, "N269": 1.838}, "iao_charge": 1.47, "Si 2p shift, eV": {"HSE06": 0.3, "r²SCAN": 0.28, "PBEsol": 0.27}, "parts_of_PBEsol's_shift_eV": {"initial_state": 0.35, "final_state": -0.08}}, {"atom": "Si165", "place": "5.1 Å into the amorphous Si₃N₄ from interface 2", "bonds_angstrom": {"H166": 1.472, "N287": 1.69, "N257": 1.71, "N252": 1.744}, "iao_charge": 1.24, "Si 2p shift, eV": {"HSE06": -0.7, "r²SCAN": -0.69, "PBEsol": -0.66}, "parts_of_PBEsol's_shift_eV": {"initial_state": -0.72, "final_state": 0.06}}, {"atom": "Si228", "place": "5.1 Å into the amorphous Si₃N₄ from interface 2", "bonds_angstrom": {"N270": 1.713, "N237": 1.722, "N282": 1.754, "N247": 1.773}, "iao_charge": 1.49, "Si 2p shift, eV": {"HSE06": 0.03, "r²SCAN": 0.01, "PBEsol": 0.04}, "parts_of_PBEsol's_shift_eV": {"initial_state": 0.04, "final_state": 0.0}}, {"atom": "Si232", "place": "5.0 Å into the amorphous Si₃N₄ from interface 2", "bonds_angstrom": {"N283": 1.686, "N250": 1.701, "N181": 1.708, "N258": 1.74}, "iao_charge": 1.5, "Si 2p shift, eV": {"HSE06": -0.47, "r²SCAN": -0.45, "PBEsol": -0.43}, "parts_of_PBEsol's_shift_eV": {"initial_state": -0.52, "final_state": 0.09}}, {"atom": "Si222", "place": "3.1 Å into the amorphous Si₃N₄ from interface 2", "bonds_angstrom": {"N263": 1.812, "N256": 1.863, "N268": 1.88, "N271": 1.894, "N237": 1.919}, "iao_charge": 1.43, "Si 2p shift, eV": {"HSE06": 0.25, "r²SCAN": 0.21, "PBEsol": 0.21}, "parts_of_PBEsol's_shift_eV": {"initial_state": 0.43, "final_state": -0.22}}, {"atom": "Si204", "place": "2.0 Å into the amorphous Si₃N₄ from interface 2", "bonds_angstrom": {"N173": 1.693, "N237": 1.748, "N263": 1.799, "N183": 1.802}, "iao_charge": 1.42, "Si 2p shift, eV": {"HSE06": -0.15, "r²SCAN": -0.16, "PBEsol": -0.14}, "parts_of_PBEsol's_shift_eV": {"initial_state": -0.13, "final_state": -0.01}}, {"atom": "Si209", "place": "1.3 Å into the amorphous Si₃N₄ from interface 2", "bonds_angstrom": {"N254": 1.721, "N175": 1.793, "N246": 1.8, "N3": 1.837}, "iao_charge": 1.45, "Si 2p shift, eV": {"HSE06": 0.26, "r²SCAN": 0.23, "PBEsol": 0.24}, "parts_of_PBEsol's_shift_eV": {"initial_state": 0.38, "final_state": -0.14}}, {"atom": "Si167", "place": "1.0 Å into the amorphous Si₃N₄ from interface 2", "bonds_angstrom": {"H168": 1.477, "N259": 1.752, "N8": 1.752, "N248": 1.802}, "iao_charge": 1.28, "Si 2p shift, eV": {"HSE06": -0.22, "r²SCAN": -0.24, "PBEsol": -0.23}, "parts_of_PBEsol's_shift_eV": {"initial_state": -0.18, "final_state": -0.05}}], "agreement_of_the_functionals_on_those_shifts": {"margin": 0.1, "all methods": {"on_each_atom's_sign": {"agree": 7, "disagree": 0, "too_close_to_tell": 1}, "on_each_pair's_order": {"agree": 24, "disagree": 0, "too_close_to_tell": 4}}, "r²SCAN against HSE06": {"on_each_atom's_sign": {"agree": 7, "disagree": 0, "too_close_to_tell": 1}, "on_each_pair's_order": {"agree": 24, "disagree": 0, "too_close_to_tell": 4}, "mean_difference": -0.0137, "mean_absolute_difference_as_percent_of_the_mean_size": 7.1, "mean_absolute_difference_in_changes_between_atoms_as_percent_of_their_mean_size": 5.3}, "PBEsol against HSE06": {"on_each_atom's_sign": {"agree": 7, "disagree": 0, "too_close_to_tell": 1}, "on_each_pair's_order": {"agree": 24, "disagree": 0, "too_close_to_tell": 4}, "mean_difference": 0.0, "mean_absolute_difference_as_percent_of_the_mean_size": 8.4, "mean_absolute_difference_in_changes_between_atoms_as_percent_of_their_mean_size": 8.3}}, "PBEsol's initial-state shifts of all the Si atoms, with no hole": [{"layer": "amorphous Si₃N₄", "bonded_to": "three N and one H", "atoms": 2, "mean_eV": -0.45, "range_eV": [-0.72, -0.18]}, {"layer": "amorphous Si₃N₄", "bonded_to": "four N", "atoms": 47, "mean_eV": -0.02, "range_eV": [-0.97, 0.99]}, {"layer": "amorphous Si₃N₄", "bonded_to": "five N", "atoms": 1, "mean_eV": 0.43}], "median minutes for one hole on 32 CPUs, with each functional starting from the last one's orbitals": {"PBEsol": 6.3, "r²SCAN": 7.2, "HSE06": 55.1}, "run_times": ["single points of the ground state in VASP, in PBEsol, then r²SCAN, then HSE06 (292 atoms): 8,676 s on 32 vCPUs (Intel Xeon).", "single points with a core hole in VASP, in PBEsol, then r²SCAN, then HSE06, 8 runs (292 atoms): 2,348 to 5,590 s each on 32 vCPUs (AMD EPYC, Intel Xeon)."]}